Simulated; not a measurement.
{"formula": "La2MgPt2Zn3", "space_group": "Cm", "property": "Bader charges", "method": {"name": "r²SCAN, with Bader's analysis of the density", "program": "our DFT code", "known_error": "In our tests on over 100 crystals, our DFT code's and VASP's mean charges of an element differed by 0.01 e in the median, and by about 0.3 e at most, in perchlorates, where our DFT code's match a calculation with all the electrons."}, "notes": ["Sites are numbered by element in the order of the structure's list, and are given only where an element's atoms differ by 0.05 e or more.", "A Bader charge is not an oxidation state: in a salt it's usually smaller, and in an alloy it also counts how the atoms share the space.", "Our own script averages the atoms' charges, and gives any maximum of the density on a bond between two like atoms of a non-metal or metalloid to those atoms.", "Electrons between the atoms, as in an electride, count as an atom's unless the density has a maximum there.", "The values leave out spin–orbit coupling."], "structure": {"cell": {"a": 10.156, "b": 4.228, "c": 7.792, "beta": 90.8}, "sites": [["La", "2a", 0, 0, 0], ["La", "2a", 0.1301, 0, 0.522], ["Mg", "2a", 0.4068, 0, 0.3138], ["Pt", "2a", 0.2821, 0, 0.004], ["Pt", "2a", 0.8451, 0, 0.5169], ["Zn", "2a", 0.414, 0, 0.7075], ["Zn", "2a", 0.7148, 0, 0.2086], ["Zn", "2a", 0.7163, 0, 0.817]], "relaxed_in": "r²SCAN", "starting_structure": "a calculated one from the Open Quantum Materials Database"}, "values": {"mean_charges_e": {"La": 1.42, "Mg": 1.39, "Pt": -1.82, "Zn": -0.2}, "charges_of_unlike_sites_e": {"Pt1": -1.69, "Pt2": -1.95, "Zn1": -0.1, "Zn2": -0.45, "Zn3": -0.04}, "mean_basin_volumes_Å3": {"La": 22.9, "Mg": 7.9, "Pt": 28.1, "Zn": 19.1}}, "ground_state": {"method": "r²SCAN", "program": "our DFT code", "energy_above_hull_meV_per_atom": 24, "magnetic_order": "none"}, "run_times": {"this_property": ["Our DFT code, r²SCAN single point with Bader charges (8 atoms, 540 k-points): 22 s on 16 vCPUs (AMD EPYC)."]}}